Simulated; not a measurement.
{"material": "amorphous Al₅₄K₂₅Si₁₆Sr₅ oxide", "nominal_atomic_percent": {"Al": 23.43, "K": 10.85, "O": 56.62, "Si": 6.94, "Sr": 2.17}, "how_its_cells_were_made": "The learned potential PET-MAD-S 1.6 cooled 6 melts of about 99 atoms (starting temperature 3200 to 3900 K) at 70 to 86 K/ps, with its pressure corrected to DFT's, to 45% of their starting temperature, and then to 300 K in a few ps. VASP, in r²SCAN+rVV10 without spin, then relaxed each glass's atoms and volume at 0 K. Springs kept the hot anions from pairing. So fast a quench leaves more disorder than a real glass has, and the composition may really crystallise or unmix.", "cell": "Number 3 of 6. One cell's values scatter about the glass's.", "atoms_in_the_cell": {"Al": 24, "K": 10, "O": 57, "Si": 7, "Sr": 2}, "structure": {"method": "A learned potential's quench, last relaxed in r²SCAN+rVV10 by our DFT code.", "cubic_cell_side_angstrom": 11.441, "positions_angstrom": {"Al": [[10.02, 2.68, 3.69], [4.43, 0.31, 0.88], [6.07, 9.16, 7.42], [1.69, 8.28, 8.97], [7.59, 10.41, 5.21], [6.3, 6.08, 7.28], [6.26, 10.24, 10.19], [8.64, 2.36, 10.94], [8.01, 4.29, 6.54], [3.67, 7.3, 6.59], [1.53, 5.5, 8.11], [2.2, 9.16, 0.57], [4.59, 2.74, 3.18], [4.63, 8.63, 0.89], [8.2, 10.83, 0.6], [2.68, 2.92, 0.87], [11.08, 4.44, 6.01], [0.09, 5.24, 3.55], [4.84, 7.57, 9.46], [3.52, 9.54, 5.26], [11.28, 10.68, 1.76], [5.45, 11.4, 3.8], [9.51, 4.15, 1.68], [1.36, 7.05, 5.1]], "K": [[10.71, 10.38, 10.07], [3.42, 0.13, 9.26], [10.65, 1.94, 7.98], [3.32, 3.84, 6.41], [9.57, 7.83, 6.64], [8.03, 7.53, 11.33], [2.01, 1.05, 4.19], [0.98, 5.89, 0.11], [6.08, 2.92, 0.57], [10.38, 8.19, 3.08]], "O": [[2.97, 3.05, 2.61], [9.61, 3.86, 6.68], [0.43, 8.57, 5.37], [3.69, 10.13, 1.08], [8.11, 1.13, 0.59], [2.99, 7.89, 4.95], [3.94, 10.75, 4.14], [7.54, 9.53, 6.64], [7.13, 3.22, 5.47], [7.89, 7.69, 3.01], [1.84, 9.35, 10.32], [7.66, 5.97, 6.17], [3.4, 7.84, 8.43], [5.41, 7.94, 2.31], [10.36, 2.04, 10.65], [7.98, 10.1, 10.42], [10.46, 2.55, 1.9], [5.59, 0.09, 11.1], [11.19, 11.04, 6.12], [0.83, 9.28, 1.57], [4.73, 2.22, 4.9], [6.85, 4.43, 7.97], [5.15, 1.09, 2.46], [0.46, 0.57, 0.8], [0.85, 6.74, 9.13], [9.17, 10.26, 4.58], [3.16, 7.65, 0.72], [5.45, 8.61, 10.76], [4.94, 5.93, 10.04], [11.39, 3.62, 4.37], [2.08, 6.38, 6.64], [5.42, 4.21, 2.85], [11.38, 11.16, 3.45], [3.36, 1.48, 0.27], [10.64, 5.44, 2.06], [6.23, 7.54, 8.27], [6.59, 0.55, 5.18], [8.58, 3.98, 0.25], [5.56, 10.24, 8.62], [9.71, 10.23, 1.22], [7.58, 2.42, 9.49], [0.63, 9.27, 7.91], [8.8, 3.86, 3.27], [1.58, 6.11, 3.55], [6.5, 9.9, 3.88], [4.8, 5.95, 6.48], [6.96, 9.78, 1.42], [2.83, 4.67, 8.97], [4.75, 8.84, 6.32], [0.76, 4.16, 7.28], [5.03, 3.35, 9.56], [1.02, 3.17, 0.38], [5.84, 2.05, 7.4], [11.11, 6.02, 5.17], [3.52, 4.33, 0.12], [2.28, 10.37, 6.2], [9.79, 1.37, 4.76]], "Si": [[6.1, 2.04, 5.77], [6.79, 8.78, 2.67], [4.02, 4.61, 10.03], [6.34, 3.01, 8.67], [11.32, 2.04, 0.54], [10.38, 11.31, 4.69], [0.8, 9.78, 6.39]], "Sr": [[3.67, 5.9, 2.39], [7.12, 5.5, 3.8]]}}, "density": {"method": "The volume that VASP's r²SCAN+rVV10 gave after the learned potential's quench.", "known_error": "It was 4% from the measured density (root mean square) in 45 oxide glasses and dense films.", "g_per_cm3": 2.57}, "thermal_conductivity": {"method": "Calculated by the harmonic theory of Allen and Feldman, in r²SCAN+rVV10 without spin, by our plane-wave PAW DFT code. That relaxed the cell's atoms again at its volume, to 0.003 eV/Å, and found its force constants by perturbation theory, at 500 eV and Γ. They were interpolated to 4×4×4 wavevectors, with the long-ranged forces of the Born charges. A mode's diffusivity sums its couplings to the others by the heat flux, and we gave that sum's delta function a Gaussian's standard deviation of 1.3 meV, which is four spacings of the lower half of the modes. The modes have Bose–Einstein statistics, and the structure is frozen at every temperature. Anharmonicity, the long free paths of sound waves, any electrons' heat and a film's interfaces are left out.", "known_error": "It usually reads low, and it failed its check on films. For about 55 bulk oxide glasses at room temperature, it gave a median 0.8 of the measured value, and 0.65 to 1.1 for eight in ten. About a quarter of those were measured as diffusivities, which we multiplied by our own heat capacities. For 19 oxide and nitride films the median was 0.8 too, but that range was 0.5 to 1.6, and it predicted the changes between one laboratory's films no better than assuming none. In–Zn and In–Ga–Zn oxides read 0.45 to 0.75, and no oxide of Hf or Zr could be checked. Other temperatures are nearly unchecked, and the cold values can be much lower still, as Si₃N₄'s was at 100 K.", "at_300_k_w_per_m_k": 0.765, "along_x_y_and_z_at_300_k_w_per_m_k": [0.802, 0.699, 0.795], "by_temperature_w_per_m_k": {"100 K": 0.398, "150 K": 0.544, "200 K": 0.643, "250 K": 0.714, "300 K": 0.765, "400 K": 0.833, "500 K": 0.873, "600 K": 0.898}}, "dielectric_response": {"method": "Perturbation theory in r²SCAN+rVV10 by our DFT code, on a shifted 2×2×2 mesh, with the ions' part from the harmonic modes at Γ. One soft mode can dominate that part in a cell.", "known_error": "These weren't themselves checked against measurements. In 356 oxide cells both constants were a median 2% above those of a method in VASP, whose static constant erred by about 25% against measured oxides. That one was 1.6 to 1.8 times too high for five of nine films with much La or Zr, and only 0.4 to 0.6 of the four highest measured constants, those of Nb₂O₅, SrTa₂O₆, LaLuO₃ and a bismuth borate.", "electronic_dielectric_constant": 2.38, "static_dielectric_constant": 6.79, "mean_born_charges_e": {"Al": 2.47, "K": 1.17, "O": -1.7, "Si": 3.03, "Sr": 2.35}}, "run_times": ["r²SCAN+rVV10 relaxation, perturbation theory with a field and Allen–Feldman sums in our DFT code (100 atoms): 449 s on 16 vCPUs (AMD EPYC)."]}